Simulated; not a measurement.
{"film": "amorphous In–Sn–Zn oxide (In:Sn:Zn = 4:1:1)", "defect": "one H in an oxygen vacancy", "series": "Single H atoms in oxygen vacancies in amorphous In–Sn–Zn oxide (In:Sn:Zn = 4:1:1), from site to site", "method": "Plane-wave PAW DFT in our DFT code, at the one k-point (¼, ¼, ¼) and at the film's own fixed lattice. r²SCAN found the structures, with the middle of a smooth cutoff at 330 eV in the searches and then at 540 eV. HSE06, DD-PBE0 and HISS are single points at those structures, at 510 eV. DD-PBE0 has 1/ε∞ = 0.248 of exact exchange, by the film's calculated ε∞, and HISS is a double range-separated hybrid. An even number of electrons was relaxed without spin, and then tested for a lower magnetic state in r²SCAN, but in the hybrids only at saddles with a narrow gap. \"HSE06, relaxed\" is no single point, but has each structure converged again in HSE06. At each charge DFT relaxed starting structures about the site, and for a full shell that stayed there a learned potential proposed more. The lowest form at the site was taken, which needn't be the lowest in the cell. Where hops were searched, it then settled, step by step, into any lower minimum that it reaches with its electrons kept, either over less than 0.2 eV or, if that minimum is no hop away, by a way no higher than its lowest hop. Values are for the settled form unless they say otherwise. Only forms with the H on metal were searched, and a hydroxyl beside trapped electrons may lie lower, as one did by 1.1 eV in r²SCAN in a cell of amorphous SnO₂. Further electrons count as the defect's if a metal within 4.2 Å of the H has a good share of them, so their trap may be a new bond beside it. Some starts at −1 moved metals, an O or the H by 1 to 3 Å to make room for one, and how fast such a form arises is unknown. The learned potential followed up only the first round of those starts, and only where that gave a new or lower form. A formation energy has the Fermi level at the conduction edge, counts O from ½O₂ and H from ½H₂ at rest, and has Kumagai and Oba's correction for a charge's images. A level (q/q′) is the Fermi level at which those charges tie. Levels are counted from the same method's conduction edge in the perfect cell, with its atoms at rest, so a negative one is in the gap and a positive one in the band. That edge is at Γ, from a 2×2×2 mesh. Electrons that spread over more than a quarter of the atoms are the band's, and give no value. Atoms' shares and charges, lengths and harmonic wavenumbers are r²SCAN's. A free energy adds the ideal gas and three modes for each atom that comes or goes, and no other change in the film's vibrations or edges. To see whether the glass itself had relaxed, each full shell's form was undone, with any missing O put back in the best of up to 25 holes. A form one hop away wasn't, and may include such a gain. It's the end of one of the lowest few hops, and others may end lower. A metal counts as bonded to O and to H within 2.65 and 2.45 Å for In, 2.6 and 2.35 Å for Sn and 2.5 and 2.25 Å for Zn. A bond to O is broken or made if it passes that by 0.15 Å on both sides. Coordinates are in Å from the O, the vacant site, the H or the middle of two H.", "film's_making": "The film is modelled by 6 cubic and periodic cells of 150 atoms, with no surface and no hydrogen of their own. They're fully oxidised (In at +3, Sn at +4, Zn at +2), so no cation dopes them, and they have no carriers. A learned potential cooled each from a melt, at 30 K/ps from 1,900 to 700 K, at no pressure. Its cations began mixed at random, and cells so small can't show whether they would separate. r²SCAN relaxed the cells to zero pressure, though a cube keeps a shear stress, mostly of 1 to 2 GPa, and aged them: it put a vacancy (neutral, and +2) or a proton at each O, or a hydride beside each metal atom, relaxed, undid that and relaxed again, and kept forms that were over 0.04 eV lower with no O–O or metal–metal bond. A wider search can still find lower ones. A sputtered or ALD film isn't made so, and its structure may differ.", "known_errors": "A random sample of defects was repeated, across some tens of amorphous oxides of In or Sn with various other cations. At the same structures, 34 r²SCAN levels differed in VASP by 0.03 eV, and 70 formation energies by 0.05 (root mean squares; 2 and 4% of the gap). From each method's conduction edge, 136 levels lay on average 0.53 eV higher in r²SCAN than in the RPA with G₀W₀'s edge, and 0.38 higher in HSE06 (20 and 14% of G₀W₀'s gap). DD-PBE0's and HISS's differed from the RPA's by 2 and 4% of it (root mean squares), though their gaps are 19 and 23% wider. None of those was a one-electron level, or that of a hydroxyl's own search. The following tests are of the same methods in amorphous In–Ga–Zn oxides, and not in this film. At 34 sites r²SCAN's search was repeated with twice the effort and another seed. Of their 60 forms, 49 kept their energy within 0.05 eV. Seven came out lower, by up to 0.4 eV (about 30% of r²SCAN's gap), and four higher, by up to 0.75. Forms in five compositions were relaxed again in cells eight times as large, in r²SCAN at the lower cutoff and with no new search. Some bare vacancies then gave their electrons to the band, and fell by 0.4 to 1.5 eV (30% of r²SCAN's gap or more), so the small cell can hold forms that a film wouldn't. They were all three neutral ones whose filled level lay within 0.3 eV of the conduction edge, three of 13 from there to 0.7, and seven of nine at +1 within 0.6, but none of 13 deeper forms. With electrons kept at the defect, 39 levels moved by 0.05 eV (root mean square; 4% of that gap), and 81 formation energies by 0.06, but 20 others, in which more than five atoms move over 0.5 Å, by 0.18 (15%). Those tests were made before starts that rearrange the film were added at −1. With about twice the starts, that form's energy then stayed within 0.05 eV at 11 of 16 sites, fell at two, by up to 0.7 eV (about half of r²SCAN's gap), and rose at three, by up to 0.5. In cells eight times as large, 20 forms with two electrons trapped beside one H were relaxed again too. Five of the nine whose filled level lay over r²SCAN's conduction edge or within 0.3 eV of it gave them to the band, but none of 11 deeper ones. With their electrons kept, their levels moved by 0.05 eV (root mean square; 3% of r²SCAN's gap).", "lab_check": "Nothing that this method gives for defects in this film has been checked against measurements. Against six measured amorphous oxides with Sn or Mg, HSE06's gaps were on average 31% too narrow, and HISS's and DD-PBE0's 12 and 15% off (root mean squares). What follows is of the same method in oxides of In, Ga and Zn alone. We found no measured thermodynamic level or formation energy of this defect in an amorphous film, so those and their trends with composition are unchecked. In crystalline ZnO, r²SCAN makes H on an O site a shallow donor, as is observed. Five of hydrogen's harmonic wavenumbers in crystalline ZnO and In₂O₃ were 5.3% from measured ones in r²SCAN (root mean square, with the stretches' anharmonicity taken out), which just misses our bar of 5%. This defect's two were 8% low and 5% high. HSE06's gap of amorphous InGaZnO₄ is 21% under measured ones, and DD-PBE0's and HISS's are 8 to 9% over.", "cell": {"atoms": "In40 Sn10 Zn10 O90", "side_Å": 12.47, "film's_density_g/cm³": 6.72}, "site": "cell 6, site 71 (In3Sn), an O that was chosen at random, apart from its cell's others", "that_O_in_the_perfect_film": {"its_metals_(and_how_many_O_each_has)": "Sn at 2.15 Å (6 O), In at 2.19 Å (6 O), In at 2.25 Å (6 O), In at 2.37 Å (6 O)", "Bader_charge_e": -1.31, "electron's_potential_energy_over_the_mean_at_O_eV": -0.33, "atoms_within_3.5_Å_xyz": "O 0.00 0.00 0.00; Sn 0.74 1.42 -1.43; In -1.50 0.17 1.59; In 2.02 -0.44 0.89; In -0.72 -2.16 -0.68; O 1.29 -2.36 0.11; O 2.44 0.34 -1.27; O -0.49 0.51 -2.79; O -0.86 2.12 1.90; O -1.94 -1.91 1.23; O -0.84 2.70 -1.19; O -3.15 0.44 0.04; O 1.64 2.72 0.07; In -2.37 1.32 -1.74; O -0.20 -0.08 3.42; O -2.57 -1.77 -1.49; O 2.30 1.14 2.34"}, "cell's_gap_eV": {"r²SCAN": 1.08, "HSE06": 2.05, "DD-PBE0": 2.72, "HISS": 2.98, "HSE06, relaxed": 2.11}, "calculated_static_permittivity_in_the_correction": 15.4, "charges": [{"charge": "+1", "starting_structures": "28", "hydrogen_is": "H on metal", "hydrogen": [{"nearest_O_Å": 2.632, "its_metals": "In at 2.16 Å (5 O), In at 2.20 Å (5 O), Sn at 2.21 Å (5 O)", "Bader_charge_e": -0.52}], "from_the_chosen_site_Å": 0.37, "film's_change": {"furthest_move": "In by 0.28 Å"}, "atoms_within_3.5_Å_xyz": "H 0.00 0.00 0.00; In 1.93 -0.65 0.71; In -1.64 -0.13 1.45; Sn 0.68 1.23 -1.71; O 0.96 -2.45 -0.13; O -0.98 1.82 1.68; O 2.27 0.04 -1.45; O 1.54 2.47 -0.17; O -0.95 2.39 -1.39; O -0.58 0.16 -2.90; In -0.99 -2.67 -0.94; O -2.05 -2.19 1.00; O 2.18 0.92 2.14; O -3.22 0.16 -0.13; O -0.32 -0.36 3.22; In -2.48 1.01 -1.94; In -0.38 3.42 0.47", "H's_wavenumbers_cm⁻¹": [950, 736, 654], "formation_energy_eV": {"r²SCAN": 3.29, "HSE06": 3.19, "DD-PBE0": 3.5, "HISS": 3.85, "HSE06, relaxed": 3.21}, "of_which_the_images'_correction_in_r²SCAN_eV": 0.09, "to_add_for_a_free_energy_eV": {"for its O, against 0.2 bar of O₂": {"100 °C": -0.38}, "for its H, against 0.05 bar of H₂": {"100 °C": 0.26, "250 °C": 0.38}, "note": "Those two gases can't be in equilibrium together. In H₂, water sets a far lower potential for O, which wasn't calculated."}}, {"charge": "0", "starting_structures": "3, of which 3 gave electrons to the conduction band", "no_form": "r²SCAN found none here, and the hybrids weren't tried."}, {"charge": "−1", "starting_structures": "83, of which 66 gave electrons to the conduction band, 1 trapped their charge elsewhere in the film and 2 went to another place or bonding", "hydrogen_is": "H on metal", "hydrogen": [{"nearest_O_Å": 2.395, "its_metals": "In at 1.78 Å (5 O), In at 1.89 Å (5 O)", "Bader_charge_e": -0.42}], "trapped_electrons": {"of_the_highest_filled_level": "Sn with 4 O has 18% (and gains 0.76 e), Sn with 5 O has 11% (and gains 0.45 e)", "closest_of_those_metals": "Sn–Sn at 2.95 Å, against 3.74 in the perfect film"}, "from_the_chosen_site_Å": 1.06, "film's_change": {"furthest_move": "O by 1.75 Å", "move_over_0.5_Å": "1 O and 1 Sn", "bonds_broken": "2 Sn–O", "bonds_made": "1 In–O"}, "atoms_within_3.5_Å_xyz": "H 0.00 0.00 0.00; In 1.76 -0.26 -0.11; In -1.75 0.13 0.70; O -0.97 0.00 -2.19; O -1.11 2.11 0.82; O 0.93 -2.19 -0.94; O -0.47 0.03 2.59; O 2.11 1.26 1.41; O -2.18 -1.92 0.24; O 1.75 -1.72 1.64; In -1.07 -2.10 -1.83; Zn 0.24 1.94 2.46; O 2.06 0.43 -2.34; O 1.57 2.86 -0.90; In 0.62 -3.32 0.78; Sn 0.37 1.26 -3.21", "H's_wavenumbers_cm⁻¹": [1813, 792, 566], "trapped_electrons'_Kohn–Sham_level_eV": {"r²SCAN": -0.15, "HSE06": -0.74, "DD-PBE0": -1.38, "HISS": -1.34, "HSE06, relaxed": -0.77}, "formation_energy_eV": {"r²SCAN": 5.37, "HSE06": 5.02, "DD-PBE0": 4.73, "HISS": 5.02, "HSE06, relaxed": 4.98}, "of_which_the_images'_correction_in_r²SCAN_eV": 0.1, "to_add_for_a_free_energy_eV": {"for its O, against 0.2 bar of O₂": {"100 °C": -0.38}, "for its H, against 0.05 bar of H₂": {"100 °C": 0.31}, "note": "Those two gases can't be in equilibrium together. In H₂, water sets a far lower potential for O, which wasn't calculated."}}], "level_(+1/−1)_from_the_conduction_edge_eV": {"r²SCAN": 1.04, "HSE06": 0.91, "DD-PBE0": 0.62, "HISS": 0.58, "HSE06, relaxed": 0.88}, "stable_charge_at_the_conduction_edge,_before_any_hop": {"r²SCAN": "+1", "HSE06": "+1", "DD-PBE0": "+1", "HISS": "+1", "HSE06, relaxed": "+1"}, "those_methods_agree_on_it": true, "formation_energy_of_this_site's_vacancy_with_no_H,_before_any_settling_elsewhere,_by_charge_eV": {"+2": {"r²SCAN": 3.4, "HSE06": 3.45, "DD-PBE0": 4.05, "HISS": 4.63, "HSE06, relaxed": 3.49}}, "energy_of_filling_it_from_H₂,_for_each_H,_with_electrons_at_the_conduction_edge_eV": {"from charge +2 to +1": {"r²SCAN": -0.11, "HSE06": -0.25, "DD-PBE0": -0.56, "HISS": -0.78, "HSE06, relaxed": -0.27}}, "repeats": [{"method": "Exact exchange with RPA correlation in our DFT code, on r²SCAN's orbitals, with a screening cutoff of 200 eV and at the same k-point and structures. The program warns of so coarse a mesh, but in one InGaZnO₄ cell a 2×2×2 one moved a level and two barriers by under 0.01 eV (about 1% of a barrier). The gap and the edge are G₀W₀'s, on r²SCAN, with a 2×2×2 mesh and a screening cutoff of 100 eV, and the images' correction is r²SCAN's.", "cell's_gap_eV": 2.28, "level_(+1/−1)_from_the_conduction_edge_eV": 0.58}], "notes": ["At charge −1, in r²SCAN, the highest filled level lies over the conduction edge or within 0.3 eV of it, so in a larger cell the band may take its electrons."], "note_on_the_runs": "A run of rough relaxations has up to four, with the time of all and the steps of the longest.", "run_times": ["rough r²SCAN relaxations of a search, in our DFT code, 36 runs (150 atoms): 79 to 1,291 s each on 4 vCPUs (AMD EPYC, AMD EPYC 9755, Intel Xeon).", "relaxations with a learned potential, and not DFT, 2 runs (150 atoms): 5 to 9 s each on one shared H100.", "r²SCAN relaxation and single point, in our DFT code, 3 runs (150 atoms): 178 to 626 s each on 8 vCPUs (AMD EPYC 9755, Intel Xeon).", "single points in HSE06, DD-PBE0, HISS, with the search for lower states, in our DFT code, 3 runs (150 atoms): 36 to 46 s each on one H100.", "HSE06 relaxation and single point, in our DFT code, 3 runs (150 atoms): 20 to 32 s each on one H100.", "r²SCAN force constants by finite differences, in our DFT code, 3 runs (150 atoms): 391 to 401 s each on 8 vCPUs (AMD EPYC 9755, Intel Xeon).", "the molecule O₂ in each method, in our DFT code (2 atoms): 44 s on one H200.", "the molecule H₂ in each method, in our DFT code (2 atoms): 56 s on one H200.", "single point with r²SCAN, then GW, in our DFT code (150 atoms): 38 s on one H100.", "single point with r²SCAN, then the RPA, in our DFT code, 2 runs (150 atoms): 75 to 77 s each on one H100.", "single points in r²SCAN, HSE06, DD-PBE0, HISS, with the search for lower states, in our DFT code (150 atoms): 2,553 s on 32 vCPUs (AMD EPYC).", "single points in HSE06, with the search for lower states, in our DFT code (150 atoms): 931 s on 32 vCPUs (AMD EPYC 9755)."]}